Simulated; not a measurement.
{"formula": "Zn12Bi", "space_group": "I4/mmm", "property": "Bader charges", "method": {"name": "r²SCAN, with Bader's analysis of the density", "program": "our DFT code", "known_error": "In our tests on over 100 crystals, our DFT code's and VASP's mean charges of an element differed by 0.01 e in the median, and by about 0.3 e at most, in perchlorates, where our DFT code's match a calculation with all the electrons."}, "notes": ["Sites are numbered by element in the order of the structure's list, and are given only where an element's atoms differ by 0.05 e or more.", "A Bader charge is not an oxidation state: in a salt it's usually smaller, and in an alloy it also counts how the atoms share the space.", "Our own script averages the atoms' charges, and gives any maximum of the density on a bond between two like atoms of a non-metal or metalloid to those atoms.", "Electrons between the atoms, as in an electride, count as an atom's unless the density has a maximum there.", "The values leave out spin–orbit coupling."], "structure": {"cell": {"a": 8.927, "c": 5.167}, "sites": [["Zn", "8f", 0.25, 0.25, 0.25], ["Zn", "8i", 0.3551, 0, 0], ["Zn", "8j", 0.2695, 0.5, 0], ["Bi", "2a", 0, 0, 0]], "relaxed_in": "r²SCAN", "starting_structure": "a calculated one from the Alexandria database"}, "values": {"mean_charges_e": {"Zn": -0.02, "Bi": 0.29}, "charges_of_unlike_sites_e": {"Zn1": -0.06, "Zn2": 0.03, "Zn3": -0.04}, "mean_basin_volumes_Å3": {"Zn": 15.0, "Bi": 26.2}}, "ground_state": {"method": "r²SCAN", "program": "our DFT code", "energy_above_hull_meV_per_atom": 95, "magnetic_order": "none"}, "run_times": {"this_property": ["Our DFT code, r²SCAN single point with Bader charges (13 atoms, 500 k-points): 65 s on 4 vCPUs (Intel Xeon)."]}}